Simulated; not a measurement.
{"formula": "Nd4Os6O19", "space_group": "I23", "property": "refractive index and optical absorption", "method": {"name": "r²SCAN by independent particles, moved to HSE06's gap, without excitons, local fields, phonons or spin–orbit coupling", "program": "our DFT code"}, "notes": ["The remaining notes are on the crystal's structure and ground state.", "Nd is calculated as trivalent, with its 4f electrons held in the core, so their moment and levels are left out. Its PAW file is pslibrary's, regenerated with an added f projector that was set by agreement with VASP.", "The ground state's band edges weren't searched for again with spin–orbit coupling, so its gap with that may be too wide. The ground state's two gaps alone don't show whether spin–orbit coupling has inverted the bands.", "The ground state's values with spin–orbit coupling are our DFT code's without it, plus the changes that VASP finds in r²SCAN, since our DFT code can't add it with our PAW files that hold 4f electrons in the core.", "The magnetic orders were compared without spin–orbit coupling, which is strong on Os, and can change which is lowest.", "r²SCAN can choose the wrong magnetic order, or give one to a crystal that really has none."], "caution": "Some of these results are doubtful; see the notes after them.", "structure": {"cell": {"a": 8.961}, "sites": [["Nd", "8c", 0.1581, 0.1581, 0.1581], ["Os", "12e", 0.3644, 0.5, 0], ["O", "2a", 0, 0, 0], ["O", "12d", 0.3211, 0, 0], ["O", "24f", 0.0267, 0.3406, 0.7179]], "relaxed_in": "r²SCAN", "starting_structure": "a measured one from the Crystallography Open Database"}, "values": {"refractive_index_at_589_nm": null, "onset_of_direct_absorption_at_1_per_μm_eV": null}, "ground_state": {"method": "r²SCAN", "program": "our DFT code", "energy_above_hull_meV_per_atom": 2, "magnetic_order_without_4f_moments": "ferrimagnetic", "kind_of_order_is_decided_in_this_method": false}, "notes_on_the_results": {"notes": ["The unshifted direct gap is under 0.15 eV. The dipoles grow as one over that gap, and a shift doesn't shrink them, so the absorption near the edge can be far too high. So none of the figures in these notes is given as a value.", "Optical spectrum by independent particles, in our DFT code with r²SCAN, without excitons, local fields, phonons or spin–orbit coupling. Every transition is moved up by 0.45 eV, which makes the least direct gap 0.60 eV, as in HSE06. The band gap in HSE06 is 0.46 eV, and without phonons nothing is absorbed between the two.", "The transition across r²SCAN's least direct gap, at Γ, is weak: its Kane energy 2|p|²/m is 0.11 eV, as a mean over polarisations. No transition at that point up to 3.0 eV higher has a mean Kane energy of 1 eV.", "Averaged over polarisations, absorption reaches 1 per μm (10⁴ cm⁻¹) at 0.61 eV, which is 0.15 eV above the band gap of 0.46 eV, and 10 per μm at 0.83 eV. At 589 nm (2.10 eV) it is 14 per μm.", "Some polarisation reaches 1 per μm at 0.60 eV, and at 0.79 eV all of them do, a spread of 0.19 eV.", "Up to 8 eV, the mean ε₂, smoothed by 0.1 eV, has peaks of 8.6 at 0.9 eV, 8.8 at 1.6 eV and 8.4 at 4.0 eV.", "With the ions held, the mean permittivity is 11.94 in the static limit, for a long-wave index of 3.46 and a birefringence of 0.468. At 589 nm the mean refractive index is 2.05, with a birefringence of 0.421. That photon's energy lies above the direct gap, so the index there is the real part of a complex one, and can change fast with the wavelength. The mean index rises by 0.0689 from 656 to 486 nm, for an Abbe number of 15.4, which doesn't count, since the crystal absorbs at or near those wavelengths.", "Sunlight (AM1.5G) offers 66.8 mA/cm² above the band gap of 0.46 eV, of which a film 500 nm thick on a mirror, with no reflection at its front, absorbs 61.6 by direct transitions. With only the radiative loss of a perfect absorber with that gap, the film's efficiency would be 11.5%.", "The shift exceeds the gap that it corrects, so the strength of the absorption near the edge is uncertain. In a magnet one shift for all transitions is crude, and those within an ion's own shell, which colour many such crystals, are missing. Its magnetic order, with its orbitals, has less symmetry than the given structure, and so adds to any difference between polarisations. Domains, or warmth, would average that part out. If p, d or f levels of Os form a band edge, spin–orbit coupling mixes them, which can brighten a weak or forbidden transition, though not one that parity forbids, and can shrink the spread between polarisations. The 4f electrons of Nd are held in the core, so every transition from or to them is missing.", "The order of its spins splits polarisations that the given structure makes alike, so the spread of the onsets is unsure, and the birefringence may owe something to that order.", "HSE06 can hold up moments and open a false gap in a compound of a 4d or 5d metal that is really a metal, as many ruthenates and molybdates are.", "The remaining notes are on the crystal's structure and ground state.", "The magnetic order is undecided, since the lowest states are too close to rank with confidence.", "In its magnetic order, a distortion shifts atoms by up to 0.02 Å, which is averaged out in the structure that is given.", "Without a U, the gap in r²SCAN of a compound with moments on an open d shell can be several times too narrow."], "on_the_method": {"known_error": "Our tests don't cover a spectrum that fails its checks."}}, "run_times": {"this_property": ["Our DFT code, HSE06 single point with band energies, 3 runs (29 atoms, 3×3×3 k-mesh, spin-polarised): from 9.4 min (bands at 5 k-points) to 52 min (bands at 8 k-points) on 16 vCPUs (AMD EPYC), summing to 73 min.", "Our DFT code, PBEsol+U single point, 8 runs (29 atoms, 2×2×2 k-mesh, spin-polarised): 21 s to 4.9 min each on 4 vCPUs (AMD EPYC), summing to 13 min.", "Our DFT code, PBEsol+U search for the lowest filling of the orbitals (29 atoms, 2×2×2 k-mesh, spin-polarised, light settings): 15 min on 4 vCPUs (AMD EPYC).", "Our DFT code, r²SCAN single point with independent-particle optics (29 atoms, 256 k-points, 259 bands, k·p interpolation between the k-points, spin-polarised): 3.7 min on 16 vCPUs (AMD EPYC).", "Our DFT code, r²SCAN single point with independent-particle optics (29 atoms, 256 k-points, 1 k-point for the optics, 83 empty bands, spin-polarised): 3.1 min on 16 vCPUs (AMD EPYC).", "Together these used 23 vCPU-hours."]}}